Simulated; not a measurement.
{"formula": "Sr3Ti2O7", "space_group": "I4/mmm", "property": "the gap in a hybrid made for molecules, with unscreened exchange at long range", "method": {"name": "a long-range corrected hybrid, starting from the crystal as relaxed in r²SCAN", "program": "dft", "settings": {"hybrid": "LC-wPBE"}, "run_in": "LC-ωPBE", "as_run": ["The DFT code calculated the crystal as relaxed in r²SCAN, with no atom moved, in LC-ωPBE, which has no exact exchange at short range and 100% at long range, on PBE."], "in_general": "CAM-B3LYP (Yanai et al., 2004) and LC-ωPBE (Vydrov and Scuseria, 2006) lack a crystal's screening. Spin–orbit coupling and zero-point motion are left out. Allowing for those, in our tests CAM-B3LYP's gaps were 1 to 3 eV too wide in semiconductors and main-group oxides, and LC-ωPBE's 4 to 5, reaching 5 and 7 with partly filled d shells. CAM-B3LYP was within about 1 eV in alkali halides and alkaline-earth fluorides. The DFT code gives the levels and the moments. Our own scripts find the band edges, taking levels between the k-mesh's points from a like hybrid of shorter range."}, "notes": ["The DFT code calculated the crystal as relaxed in r²SCAN, with no atom moved, in LC-ωPBE, which has no exact exchange at short range and 100% at long range, on PBE."], "values": {"band_gap_by_LC-ωPBE_in_eV": 8.74}, "structure": {"cell": {"a": 3.902, "c": 20.343}, "sites": [["Sr", "2a", 0, 0, 0], ["Sr", "4e", 0, 0, 0.1843], ["Ti", "4e", 0, 0, 0.4024], ["O", "2b", 0, 0, 0.5], ["O", "4e", 0, 0, 0.3064], ["O", "8g", 0, 0.5, 0.0961]], "relaxed_in": "r²SCAN", "starting_structure": "a measured one from the Crystallography Open Database"}, "notes_on_the_results": {"notes": ["Band gap (LC-ωPBE): 8.74 eV, indirect, from the zone-boundary point k = (0.5, 0.5, 0) to Γ. The least direct gap is 8.90 eV, at Γ. r²SCAN's own gap is 2.35 eV, and its least direct gap is 2.62 eV. Here k is in the reciprocal axes of the conventional cell."]}, "run_times": {"this_calculation": ["LC-ωPBE single point (12 atoms, 64 k-points): 9.8 min on 16 vCPUs (Intel Xeon).", "The DFT code, double-range-separated hybrid single point with band energies (12 atoms, 64 k-points, bands at 4 k-points): 9.4 min on 16 vCPUs (AMD EPYC).", "Together these used 5.1 vCPU-hours."]}}